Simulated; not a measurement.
{"formula": "Mg2PdPt3Si4", "space_group": "P-4m2", "property": "electric field gradients and quadrupole couplings", "method": {"name": "r²SCAN", "program": "our DFT code", "known_error": "These runs use's own PAW data, which differ from the ground state's."}, "notes": ["The gradients are for atoms at rest. Vzz is the tensor's principal value of largest size. A coupling is the size of eQVzz/h, for the isotope's tabulated quadrupole moment Q (Stone, IAEA, INDC(NDS)-0833, 2021). A site's number counts its element's sites in the structure's order.", "Spin–orbit coupling is left out, which can move the gradients at and beside Pt. In our tests it moved some heavy elements' by next to nothing, and Bi's in Bi₂Se₃ by over half."], "caution": "Some of these results are doubtful; see the notes after them.", "structure": {"cell": {"a": 3.914, "c": 10.57}, "sites": [["Mg", "2g", 0, 0.5, 0.2424], ["Pd", "1a", 0, 0, 0], ["Pt", "1b", 0.5, 0.5, 0], ["Pt", "2g", 0, 0.5, 0.6374], ["Si", "1c", 0.5, 0.5, 0.5], ["Si", "1d", 0, 0, 0.5], ["Si", "2g", 0, 0.5, 0.8604]], "relaxed_in": "r²SCAN", "starting_structure": "a calculated one from the Alexandria database"}, "values": {"sites": {"Mg": {"Vzz_1e21_V_per_m2": 0.56, "asymmetry": 0.0, "isotope": "25Mg", "quadrupole_coupling_size_MHz": 2.69, "highest_NQR_line_MHz": 0.806}, "Pd": {"Vzz_1e21_V_per_m2": 2.35, "asymmetry": 0.0, "isotope": "105Pd", "quadrupole_coupling_size_MHz": 37.5, "highest_NQR_line_MHz": 11.2}, "Pt1": {"Vzz_1e21_V_per_m2": -4.56, "asymmetry": 0.0, "Vzz_axis": "along c"}, "Pt2": {"Vzz_1e21_V_per_m2": -19.8, "asymmetry": 0.12, "Vzz_axis": "along c (towards a neighbouring Si)"}, "Si1": {"Vzz_1e21_V_per_m2": -1.94, "asymmetry": 0.0}, "Si2": {"Vzz_1e21_V_per_m2": -1.81, "asymmetry": 0.0}, "Si3": {"Vzz_1e21_V_per_m2": -3.28, "asymmetry": 0.32}}}, "ground_state": {"method": "r²SCAN", "program": "our DFT code", "energy_above_hull_meV_per_atom": 100, "magnetic_order": "none"}, "notes_on_the_results": {"notes": ["By Löwdin's projections in our DFT code, Pt1's d orbitals hold 9.02 electrons, and dxy + dx²−y² − (dxz + dyz)/2 − dz² is −0.03, with z along the axis of Vzz; Pt2's d orbitals hold 9.02 electrons, and dxy + dx²−y² − (dxz + dyz)/2 − dz² is +0.02, with z along the axis of Vzz. These counts move charge from anions to cations, so they compare only between sites with like neighbours, and to about 0.03 electron. A positive imbalance makes Vzz more positive, but uneven p orbitals, which aren't counted, often outweigh it.", "The gradient at Pd, Pt1 and Pt2 is what is left of large parts that cancel. In our repeats of gradients over 0.3 × 10²¹ V/m² that passed our other checks, our DFT code's and VASP's sizes differed by over a quarter at 3 of 36 sites of Pd.", "At Mg, Pd, Si1, Si2 and Si3, a coarser mesh of k-points may change the gradient by up to a quarter, or by 0.04 × 10²¹ V/m² where it is small.", "We haven't compared a gradient at Pt1 and Pt2 with measurement, so the known error doesn't cover it."]}, "run_times": {"this_property": ["Our DFT code, r²SCAN single point with electric field gradients (10 atoms, 2,420 k-points): 77 s on 4 vCPUs (Intel Xeon).", "Our DFT code, r²SCAN single point with electric field gradients on a coarser k-mesh as a check (10 atoms, 1,152 k-points): 83 s on 4 vCPUs (Intel Xeon).", "Our DFT code, r²SCAN single point (10 atoms, 588 k-points): 39 s on 4 vCPUs (Intel Xeon).", "Together these used 13 vCPU-minutes."]}}